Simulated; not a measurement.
{"formula": "La5Ga2Bi", "space_group": "I4/mcm", "property": "orbital make-up of the electronic states", "method": {"name": "r²SCAN, with Löwdin's projections of the states", "program": "our DFT code", "known_error": "In our tests on 61 crystals, our DFT code and VASP agreed within 0.05 eV on a centre and 1 point on a share nine times in ten, but another choice of orbitals often changes a share by 10 to 60% of itself, and typically moves a centre by 0.1 eV, or by 0.3 for an early metal's d and 0.7 for a metal's p."}, "notes": ["Our DFT code projects the states on free atoms' orbitals, made orthogonal by Löwdin's method, and our own script averages over energy, so counts and shares are approximate.", "A shell's centre is the mean energy of the middle 80% of its filled states, over all its element's atoms, and its marks are the means around their 10% and 90% points. Its count includes its share of the bonds, so a formally empty shell has one too.", "Energies are from the Fermi level, and states are counted down to −12 eV, or −17 for La 5d, Ga 4s, Ga 4p, Bi 6s and Bi 6p. A shell may have gaps between its marks, so its centre is a mean and needn't be a level. Weight in a distant band can pull a mark far out, and the centre too.", "Densities of states are of both spins, and are converged to about 5%, except beside narrow peaks and in dips. Those at the Fermi level are averaged over about 0.1 eV, so beside a steep edge they take in its tail.", "The rest of the states lies in shells that aren't named, such as most elements' outer s, or in no orbital, as between the atoms. Most metals' empty p shells aren't projected on, so their neighbours' counts and shares take in part of that weight.", "The d shell of La is wide enough to take in part of the neighbours' states, so its weight in the filled states and at the Fermi level can be too high.", "The f shell of La is empty in the free atom, so its count is mixed in from other states, and its weight in the filled states and at the Fermi level depends much on the projection.", "These states are calculated without spin–orbit coupling, which would split Bi 6p."], "caution": "The crystal's structure or ground state is in some doubt; see the notes after the results.", "values": {"filled_shells": {"La 5d": {"electrons_per_atom": 2.1, "centre_eV": -1.49, "lower_mark_eV": -4.6, "upper_mark_eV": -0.3}, "La 4f": {"electrons_per_atom": 0.1, "centre_eV": -0.99, "lower_mark_eV": -3.3, "upper_mark_eV": -0.2}, "Ga 4s": {"electrons_per_atom": 1.2, "centre_eV": -5.77, "lower_mark_eV": -6.2, "upper_mark_eV": -4.6}, "Ga 4p": {"electrons_per_atom": 2.1, "centre_eV": -1.16, "lower_mark_eV": -2.4, "upper_mark_eV": -0.4}, "Bi 6s": {"electrons_per_atom": 1.6, "centre_eV": -10.93, "lower_mark_eV": -11.0, "upper_mark_eV": -10.7}, "Bi 6p": {"electrons_per_atom": 3.7, "centre_eV": -2.57, "lower_mark_eV": -3.1, "upper_mark_eV": -1.3}}, "states_at_the_fermi_level_per_eV_per_atom": 0.71, "mean_states_per_eV_per_atom_in_ranges_from_the_fermi_level": {"−1.5 to 0 eV": 0.89, "−0.3 to 0 eV": 0.71, "0 to 0.3 eV": 0.99, "0 to 1.5 eV": 1.28}, "shares_at_the_fermi_level_percent": {"La 5d": 74, "Ga 4p": 10, "La 4f": 7, "Bi 6p": 2, "Ga 4s": 1, "the rest": 7}, "states_at_the_fermi_level_per_eV_per_atom_of_its_element": {"La 5d": 0.84, "La 4f": 0.083, "Ga 4s": 0.015, "Ga 4p": 0.28, "Bi 6s": 0.009, "Bi 6p": 0.11}}, "structure": {"cell": {"a": 8.647, "c": 13.629}, "sites": [["La", "4c", 0, 0, 0], ["La", "16l", 0.1534, 0.6534, 0.1412], ["Ga", "8h", 0.3522, 0.8522, 0], ["Bi", "4a", 0, 0, 0.25]], "relaxed_in": "r²SCAN", "starting_structure": "a calculated one from the Alexandria database"}, "ground_state": {"method": "r²SCAN", "program": "our DFT code", "energy_above_hull_meV_per_atom": 3, "magnetic_order": "ferromagnetic"}, "notes_on_the_results": {"notes": ["Within 1.5 eV of the Fermi level the density of states, per eV and atom and averaged over about 0.1 eV, is highest (2.47) at the upper end of that range. Within 1.5 eV of the Fermi level it is lowest (0.62) at the lower end of that range.", "The remaining notes are on the crystal's structure and ground state.", "DFT often gives a metal weak moments that the real one lacks, so this one's may not be real."]}, "run_times": {"this_property": ["Our DFT code, r²SCAN single point with density of states (16 atoms, 5×5×5 k-mesh, 10×10×10 k-mesh for the density of states, spin-polarised): 2.0 min on 16 vCPUs (AMD EPYC)."]}}